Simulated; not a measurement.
{"formula": "CaWF5", "space_group": "C2/c", "property": "electronic permittivity and Born charges", "method": {"name": "HSE06 perturbation theory, with the ions held, on the structure from r²SCAN+U (U = 3 eV on W), in its magnetic order", "program": "dft", "known_error": "In our tests of HSE06 on 15 magnetic insulators, beside four in which it gave no value or didn't finish, the electronic permittivity was typically 6% from the measured one, and no crystal's mean error was much over 10%, except in two compounds of Eu, whose values were 20 and 51% too high, but no tested crystal had a moment on a 4d or 5d metal."}, "notes": ["The indices and the reflectance, at normal incidence, hold well below the gap and above the vibrations, and the polarisability is by Clausius and Mossotti's relation. A single permittivity is a mean over directions, and the single index and the reflectance follow from the mean electronic permittivity. The principal indices are listed lowest first, and the birefringence is their spread.", "Tensors have x along a and y in the plane of a and b, and a Born tensor is that of the atom at its site's listed position, with a row for each direction of the field. An element's sites are numbered in the structure's order.", "The structure's stability wasn't tested in HSE06.", "The values leave out spin–orbit coupling.", "The remaining notes are on the crystal's structure and ground state.", "The gap in r²SCAN+U may be too narrow, but a U on Mo or W can also open a gap in a crystal that is really a metal.", "The magnetic orders were compared without spin–orbit coupling, which is strong on W, and can change which is lowest.", "r²SCAN+U can choose the wrong magnetic order, or give one to a crystal that really has none."], "caution": "The crystal's structure or ground state is in some doubt; see the notes after the results.", "values": {"electronic_permittivity": 2.22, "refractive_index": 1.49, "principal_refractive_indices": [1.476, 1.49, 1.502], "birefringence": 0.025, "reflectance_below_the_gap": 0.039, "electronic_polarisability_Å3_per_formula_unit": 7.7, "electronic_permittivity_tensor": [[2.22, 0, -0.01], [0, 2.18, 0], [-0.01, 0, 2.25]], "born_charges_e": [{"site": "Ca", "mean": 2.53, "tensor": [[2.66, 0, 0.15], [0, 2.54, 0], [0.17, 0, 2.38]]}, {"site": "W", "mean": 3.11, "tensor": [[3.09, -0.38, 0.15], [-0.26, 3.17, 0.32], [0.15, 0.49, 3.06]]}, {"site": "F1", "mean": -1.12, "tensor": [[-0.65, 0, 0.72], [0, -0.76, 0], [0.7, 0, -1.96]]}, {"site": "F2", "mean": -1.12, "tensor": [[-0.61, -0.17, 0.15], [-0.06, -1.88, 0.12], [0.15, 0.24, -0.88]]}, {"site": "F3", "mean": -1.13, "tensor": [[-1.94, -0.14, -0.66], [-0.09, -0.59, -0.01], [-0.66, -0.03, -0.87]]}]}, "structure": {"cell": {"a": 9.248, "b": 6.797, "c": 7.78, "beta": 113.97}, "sites": [["Ca", "4e", 0, 0.4656, 0.25], ["W", "4a", 0, 0, 0], ["F", "4e", 0, 0.1133, 0.25], ["F", "8f", 0.0087, 0.3036, 0.9701], ["F", "8f", 0.2406, 0.0286, 0.627]], "relaxed_in": "r²SCAN+U (U = 3 eV on W)", "starting_structure": "a calculated one from the Alexandria database"}, "ground_state": {"method": "r²SCAN+U", "program": "dft", "energy_above_hull_meV_per_atom": 49, "magnetic_order": "antiferromagnetic"}, "notes_on_the_results": {"notes": ["The remaining notes are on the crystal's structure and ground state.", "The lowest calculated mixture of competing phases rests on the fitted energy of W, with which that metal's compounds are usually off by 0.1 eV for each of its atoms, and seldom by over 0.3. Alloys and other metal-rich compounds of W are left out in r²SCAN+U, and one of them might lower the mixture.", "In rougher runs, whose k-points may differ, another magnetic order lies only 2.2 meV per W above the one that is given, and has a gap in r²SCAN+U that is about 0.3 eV narrower."]}, "run_times": {"this_property": ["HSE06 single point (14 atoms, 15 k-points, spin-polarised): 32 s on 16 vCPUs (Intel Xeon).", "HSE06 DFPT permittivity and Born charges with their ground state (14 atoms, 15 k-points, spin-polarised): 8.8 min on 16 vCPUs (Intel Xeon).", "Together these used 2.5 vCPU-hours."]}}